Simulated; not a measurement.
{"formula": "CoAs3", "space_group": "Im-3", "property": "the elastic constants, and the bulk, shear and Young's moduli", "method": {"name": "small strains, starting from the crystal as relaxed in LDA", "program": "our DFT code", "run_in": "LDA", "as_run": ["Our DFT code strained the relaxed crystal, in LDA."], "in_general": "The cell is strained slightly along each independent direction, its atoms are relaxed, and the elastic constants are read from the stresses, in the ground state's own method and magnetic order. The moduli are Hill's means for a dense polycrystal at 0 K. They say how a perfect crystal gives at first, and nothing of when it yields or breaks. Our DFT code, VASP or ABINIT gives the forces and stresses, and our own scripts fit the constants to them. Outside our DFT code they also relax the atoms, and they correct VASP's stress for its cutoff."}, "notes": ["Our DFT code strained the relaxed crystal, in LDA."], "values": {"bulk_modulus_in_GPa": 138, "shear_modulus_in_GPa": 96, "Young's_modulus_in_GPa": 234}, "structure": {"cell": {"a": 8.089}, "sites": [["Co", "8c", 0.25, 0.25, 0.25], ["As", "24g", 0, 0.1525, 0.3405]], "relaxed_in": "LDA", "starting_structure": "a measured one from the Crystallography Open Database"}, "notes_on_the_results": {"notes": ["Elastic constants in GPa (atoms relaxed under strains of about 2%): C₁₁ = 288, C₁₂ = 62.8, C₄₄ = 86.8.", "A polycrystal, by Hill's mean: bulk modulus 138 GPa, shear modulus 96.3 GPa, Young's modulus 234 GPa, Poisson's ratio 0.22."]}, "run_times": {"this_calculation": ["Our DFT code, LDA relaxation in a fixed cell for the elastic constants, 2 runs (16 atoms, 10×10×10 k-mesh): 86 s (4 steps) and 4.7 min (5 steps) on 16 vCPUs."]}}